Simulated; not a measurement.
{"formula": "Na2CaMnCl6", "space_group": "R3", "property": "refractive index and optical absorption", "method": {"name": "r²SCAN+U+rVV10 by independent particles, moved to HSE06's gap, without excitons, local fields, phonons or spin–orbit coupling", "program": "dft", "known_error": "We have no test on magnets, and in our tests on 54 other crystals with direct gaps over 1.2 eV, it missed the refractive index measured below the gap by 3% on average."}, "notes": ["In a magnet one shift for all transitions is crude, and those within an ion's own shell, which colour many such crystals, are missing.", "The onsets share the error of HSE06's gap. We have no test on such salts of divalent manganese, and in our tests on ten ionic halides without moments, to which it gave 4 to 6 eV, HSE06 was 1.1 to 2.6 eV narrower than the measured band gap.", "The remaining notes are on the crystal's structure and ground state.", "In our tests on five chlorides and bromides, the gap in r²SCAN with a U was up to 1.5 eV too narrow.", "r²SCAN+U+rVV10 can choose the wrong magnetic order, or give one to a crystal that really has none."], "caution": "The crystal's structure or ground state is in some doubt; see the notes after the results.", "values": {"refractive_index_at_long_wavelengths": 1.68, "electronic_permittivity": 2.83, "refractive_index_at_589_nm": 1.7, "refractive_index_at_589_nm_by_polarisation": {"across c": 1.71, "along c": 1.7}, "birefringence_at_long_wavelengths": 0.003, "birefringence_at_589_nm": 0.003, "abbe_number": 43, "onset_of_direct_absorption_at_1_per_μm_eV": 6.43, "onset_above_band_gap_eV": 0.6, "onset_of_direct_absorption_at_10_per_μm_eV": 6.61, "direct_absorption_at_589_nm_per_μm": 0, "efficiency_of_an_ideal_solar_cell_0.5_μm_thick_by_direct_absorption_percent": 0.0}, "structure": {"cell": {"a": 6.791, "c": 18.115}, "sites": [["Na", "3a", 0, 0, 0], ["Na", "3a", 0, 0, 0.4976], ["Ca", "3a", 0, 0, 0.1999], ["Mn", "3a", 0, 0, 0.6981], ["Cl", "9b", -0.0011, 0.3688, 0.4372], ["Cl", "9b", 0.0462, 0.6844, 0.2753]], "relaxed_in": "r²SCAN+U+rVV10 (U = 1.7 eV on Mn)", "starting_structure": "a calculated one from the Alexandria database"}, "ground_state": {"method": "r²SCAN+U+rVV10", "program": "dft", "energy_above_hull_meV_per_atom": 20, "magnetic_order": "ferromagnetic", "kind_of_order_is_decided_in_this_method": false}, "notes_on_the_results": {"notes": ["Every transition is moved up by 0.75 eV, which makes the least direct gap 5.96 eV, as in HSE06. The band gap in HSE06 is 5.83 eV, and without phonons nothing is absorbed between the two.", "The transition across r²SCAN+U+rVV10's least direct gap, at Γ, is weak: its Kane energy 2|p|²/m is 0.10 eV, as a mean over polarisations (0.16 across c and 0.00 along c). That is summed over the 2 transitions within about 0.03 eV of the lowest. The first transition at that point whose mean Kane energy is 1 eV or more lies 0.65 eV higher.", "Direct absorption that is under 1 per μm, but can still matter in a thick piece, begins at the least direct gap of 5.96 eV.", "The polarisations' onsets lie close together: their spread, from where one reaches 1 per μm to where all do, is 0.02 eV.", "Up to 13 eV, the mean ε₂, smoothed by 0.1 eV, has peaks of 2.6 at 7.3 eV, 3.9 at 8.3 eV and 3.5 at 9.4 eV.", "The remaining notes are on the crystal's structure and ground state.", "The magnetic order is undecided, since the lowest states are too close to rank with confidence.", "The gap depends on the order: in r²SCAN+U+rVV10 and on the same k-points, another state, with opposed spins and no net moment, has a gap that is 0.09 eV wider."]}, "run_times": {"this_property": ["HSE06 single point with band energies (10 atoms, 25 k-points, bands at 4 k-points, spin-polarised): 41 s on 16 vCPUs (Intel Xeon).", "r²SCAN+U+rVV10 single point with independent-particle optics (10 atoms, 196 k-points, 100 bands, k·p interpolation between the k-points, spin-polarised): 62 s on 16 vCPUs (Intel Xeon).", "r²SCAN+U+rVV10 single point with independent-particle optics (10 atoms, 196 k-points, 1 k-point for the optics, 36 empty bands, spin-polarised): 41 s on 16 vCPUs (Intel Xeon).", "Together these used 38 vCPU-minutes."]}}